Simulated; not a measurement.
{"formula": "Cs2Ag2HfTe4", "space_group": "C222", "property": "Bader charges", "method": {"name": "r²SCAN+rVV10, with Bader's analysis of the density", "program": "our DFT code", "known_error": "In our tests on over 100 crystals, our DFT code's and VASP's mean charges of an element differed by 0.01 e in the median, and by about 0.3 e at most, in perchlorates, where our DFT code's match a calculation with all the electrons."}, "notes": ["A Bader charge is not an oxidation state: in a salt it's usually smaller, and in an alloy it also counts how the atoms share the space.", "Our own script averages the atoms' charges, and gives any maximum of the density on a bond between two like atoms of a non-metal or metalloid to those atoms.", "The values leave out spin–orbit coupling.", "The remaining notes are on the crystal's structure and ground state.", "r²SCAN+rVV10 puts Cu's and Ag's filled d levels too high, so such a compound's gap is typically 0.6 to 1.1 eV too narrow, and can close."], "values": {"mean_charges_e": {"Cs": 0.78, "Ag": 0.04, "Hf": 1.72, "Te": -0.84}, "mean_basin_volumes_Å3": {"Cs": 38.9, "Ag": 24.5, "Hf": 16.7, "Te": 45.3}}, "structure": {"cell": {"a": 6.541, "b": 15.196, "c": 6.534}, "sites": [["Cs", "4k", 0.25, 0.25, 0.2612], ["Ag", "2a", 0, 0, 0], ["Ag", "2c", 0.5, 0, 0.5], ["Hf", "2b", 0, 0.5, 0], ["Te", "8l", 0.2405, 0.3943, 0.7608]], "relaxed_in": "r²SCAN+rVV10", "starting_structure": "a calculated one, made by putting other elements into a structure from the Materials Project or the Crystallography Open Database and relaxing it with the learned potential PET-OMat"}, "ground_state": {"method": "r²SCAN+rVV10", "program": "our DFT code", "energy_above_hull_meV_per_atom": 0, "magnetic_order": "none"}, "run_times": {"this_property": ["Our DFT code, r²SCAN+rVV10 single point with Bader charges (9 atoms, 120 k-points): 26 s on 4 vCPUs (AMD EPYC)."]}}